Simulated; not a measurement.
{"formula": "CaPtZn2Ge", "space_group": "Imm2", "property": "relaxed structure and formation energy", "method": {"name": "r²SCAN", "program": "our DFT code", "known_error": "On alloys and other crystals with few anions or none in our tests, it missed measured formation enthalpies by 0.05 eV per atom and volumes by 1.5% on average. Its competing phases and elements may have used any of our builds. Put on one zero, their energies agreed within 0.13 meV per atom in nine of ten, but about one magnetic run in fifty ended in another state."}, "notes": ["A learned potential took the relaxation's first steps, and DFT finished it. No distortion of lower symmetry was looked for, except any that an order of spins or orbitals brings, so the crystal may be unstable against one.", "The values with spin–orbit coupling rest on a further run, with no atom moved. All the others leave it out. In our tests on six compounds, our DFT code and VASP differed by 0.01 eV per atom on average in the coupling's effect on the formation energy.", "The hull is built from a list of measured and predicted phases of these elements, in the same method. Most of those were relaxed by a learned potential and then loosely by DFT, which in a few left the potential's cell as it was.", "In our tests the cohesive energies of 22 transition metals missed by 0.4 eV per atom on average, and a compound carries its elements' errors in proportion.", "The states at the Fermi level are averaged over about 0.1 eV.", "A label such as Zn1 counts that element's sites, in the structure's order.", "The formation energy is relative to fcc Ca, fcc Pt, hcp Zn and diamond Ge.", "Our list of phases has no other structure of this formula, so none was compared."], "values": {"formation_energy_eV_per_atom": -0.558, "energy_above_hull_meV_per_atom": 99, "cohesive_energy_eV_per_atom": 3.48, "band_gap_eV": 0.0, "states_at_fermi_level_per_eV_per_atom": 0.43, "unenhanced_sommerfeld_coefficient_mJ_per_K2_per_mol_of_atoms": 1.01, "density_g_per_cm3": 7.92, "volume_Å3_per_atom": 18.39, "magnetic_order": "none", "formation_energy_with_spin_orbit_eV_per_atom": -0.547, "band_gap_with_spin_orbit_eV": 0.0, "states_at_fermi_level_with_spin_orbit_per_eV_per_atom": 0.43, "dimensions_of_bonding": 3, "is_polar": true, "nearest_neighbours_Å": {"Zn–Ge": 2.47, "Pt–Ge": 2.5, "Zn–Zn": 2.51, "Ca–Ge": 3.18}, "neighbours": {"Ca": "4 Ge at 3.18 Å, 8 Zn (4 at 3.19, 2 at 3.37 and 2 at 3.39 Å) and 4 Pt (2 at 3.33 and 2 at 3.43 Å)", "Pt": "2 Ge at 2.50 Å, 6 Zn (2 at 2.55 and 4 at 2.94 Å) and 4 Ca (2 at 3.33 and 2 at 3.43 Å)", "Zn1": "1 Ge at 2.47 Å, 2 Zn at 2.51 Å, 2 Pt at 2.55 Å and 4 Ca at 3.19 Å", "Zn2": "2 Zn at 2.51 Å, 2 Ge at 2.53 Å, 4 Pt at 2.94 Å and 4 Ca (2 at 3.37 and 2 at 3.39 Å) [distorted cuboctahedron]", "Ge": "3 Zn (1 at 2.47 and 2 at 2.53 Å), 2 Pt at 2.50 Å and 4 Ca at 3.18 Å"}, "lowest_mixture_of_other_formulas": [{"formula": "PtZn3", "space_group": "I4/mmm", "share_of_atoms": 0.4, "formation_energy_eV_per_atom": -0.441, "structure_is_from": "the Materials Project"}, {"formula": "CaPtGe", "space_group": "Pnma", "share_of_atoms": 0.3, "formation_energy_eV_per_atom": -0.979, "structure_is_from": "the Materials Project"}, {"formula": "CaZnGe", "space_group": "P6_3/mmc", "share_of_atoms": 0.3, "formation_energy_eV_per_atom": -0.624, "structure_is_from": "the Materials Project"}], "energy_above_that_mixture_meV_per_atom": 99}, "structure": {"cell": {"a": 4.157, "b": 4.146, "c": 10.671}, "sites": [["Ca", "2a", 0, 0, 0], ["Pt", "2b", 0, 0.5, 0.2444], ["Zn", "2a", 0, 0, 0.383], ["Zn", "2b", 0, 0.5, 0.7507], ["Ge", "2a", 0, 0, 0.6149]], "relaxed_in": "r²SCAN", "before_relaxation": {"source": "a calculated one from the Alexandria database", "space_group": "Imm2", "cell": {"a": 4.134, "b": 4.194, "c": 10.906}, "sites": [["Ca", "2a", 0, 0, 0], ["Pt", "2b", 0, 0.5, 0.246], ["Zn", "2a", 0, 0, 0.3847], ["Zn", "2b", 0, 0.5, 0.7489], ["Ge", "2a", 0, 0, 0.6135]]}}, "notes_on_the_results": {"notes": ["No lower state came from starting with parallel or opposed spins."]}, "run_times": {"relaxation_and_ground_state": ["The learned potential PET-MAD, first guess at the structure, which DFT may not use (5 atoms): 12 s on 4 vCPUs (AMD EPYC).", "Our DFT code, r²SCAN single point, 10 runs: from 11 s (5 atoms, 432 k-points, light settings) to 32 s (10 atoms, 196 k-points, spin-polarised, light settings) on 4 vCPUs (Intel Xeon), summing to 2.8 min.", "Our DFT code, r²SCAN single point, 3 runs (10 atoms, spin-polarised, light settings): from 7 s (216 k-points) to 16 s (240 k-points) on 16 vCPUs, summing to 35 s.", "Our DFT code, r²SCAN relaxation (5 atoms, 400 k-points, 5 steps): 35 s on 4 vCPUs (Intel Xeon).", "Our DFT code, r²SCAN relaxation (5 atoms, 960 k-points, 5 steps): 35 s on 16 vCPUs (Intel Xeon).", "Our DFT code, r²SCAN single point with band energies (5 atoms, 480 k-points, bands at 363 k-points): 21 s on 4 vCPUs (Intel Xeon).", "Our DFT code, r²SCAN single point with density of states (5 atoms, 243 k-points, 1,944-point k-mesh for the density of states): 25 s on 4 vCPUs (Intel Xeon).", "Our DFT code, r²SCAN+SOC single point with density of states (5 atoms, 243 k-points, 1,944-point k-mesh for the density of states): 21 s on 16 vCPUs (Intel Xeon).", "Together these used 42 vCPU-minutes."]}}